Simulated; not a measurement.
{"formula": "K5(AsO4)F2", "space_group": "Amm2", "property": "spin–orbit splittings at the band edges", "method": {"name": "r²SCAN with spin–orbit coupling", "program": "dft", "known_error": "In our tests on 11 semiconductors with no atom heavier than tellurium, r²SCAN's split-off energies were typically 5% under the measured ones (in Carrier and Wei, arXiv:cond-mat/0403409), while its gaps are usually too narrow, and its spin splittings have had only one test against measurement (Sakano et al., arXiv:1205.3005)."}, "notes": ["The bands, and so the gap, were made self-consistent with spin–orbit coupling, with no atom moved.", "Coordinates of k are in the reciprocal axes of the conventional cell.", "The remaining notes are on the crystal's structure and ground state.", "The gap in r²SCAN is typically 20 to 30% too narrow, by our tests."], "values": {"r²SCAN_gap_without_the_coupling_eV": 4.27, "r²SCAN_gap_with_the_coupling_eV": 4.27, "valence_top_at": "near k = (0, 0.33, 0.5)", "conduction_bottom_at": "Γ", "valence_spin_splitting_meV": 0, "valence_spin_splitting_coefficient_α_eV_Å": "under 0.05", "conduction_spin_splitting_meV": 0, "conduction_spin_splitting_coefficient_α_eV_Å": "under 0.05"}, "structure": {"cell": {"a": 7.625, "b": 9.568, "c": 6.182}, "sites": [["K", "2a", 0, 0, 0], ["K", "8f", 0.2625, 0.1856, 0.4849], ["As", "2b", 0.5, 0, 0.9849], ["O", "4c", 0.3189, 0, 0.1456], ["O", "4e", 0.5, 0.1428, 0.821], ["F", "4d", 0, 0.2173, 0.7456]], "relaxed_in": "r²SCAN", "starting_structure": "a calculated one from the Alexandria database"}, "ground_state": {"method": "r²SCAN", "program": "dft", "energy_above_hull_meV_per_atom": 33, "magnetic_order": "none"}, "notes_on_the_results": {"notes": ["Without the coupling, the valence edge at the zone-boundary point k = (0, 0.5, 0.5) has three levels within 218 meV. With it, the second pair of levels there lies 85 meV lower than the first, and the third 219 meV lower. The closest fit to one threefold level has a split-off energy of 16 meV. That doesn't count as a value, since unrelated levels can fit so small an energy by chance.", "Without the coupling, the conduction edge isn't a threefold level that lies clear of the other bands, so it gets no split-off energy.", "Spins at the valence edge: the band's two branches lie within 1 meV of each other. Near the zone-boundary point k = (0, 0.5, 0.5) they have no splitting that is linear in k, or one with a coefficient under 0.05 eV Å.", "Spins at the conduction edge: the band's two branches lie within 1 meV of each other. Near Γ they have no splitting that is linear in k, or one with a coefficient under 0.05 eV Å."]}, "run_times": {"this_property": ["r²SCAN+SOC single point with band energies (12 atoms, 48 k-points, with a search for the band edges over many further k-points): 30 s on 16 vCPUs (Intel Xeon)."]}}